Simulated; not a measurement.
{"formula": "Zn2(TeO3)Br2", "space_group": "Pccn", "property": "barrier to an ion's migration", "of": {"ion": "Zn", "charge": 2, "mechanism": "vacancy", "path": "the easiest"}, "method": {"name": "HSE06 in a supercell, on paths from nudged elastic bands in the learned potential PET-MAD", "program": "The DFT code, with UPET 0.3.1 and ASE 3.30 for the paths", "known_error": "In our tests on 21 barriers of charged defects in insulators, nearly all of them vacancies, HSE06 missed the measured one by 0.16 eV on average and was too low in 17, where r²SCAN missed by 0.13 eV."}, "notes": ["The barrier is the least energy, above the lowest form of one isolated vacancy, at which the hops that were found join into an endless path. The energy to make the vacancy, its binding to other defects, and zero-point motion are left out.", "The potential's own figures and the size corrections come from structures that the learned potential PET-MAD relaxed and DFT didn't. The potential was trained on r²SCAN, and has no notion of charge.", "Each energy has its own size correction, for the strain between the defect and its periodic copies, which the potential finds in a cell of 256 atoms.", "HSE06 samples the supercell's whole zone with one special k-point.", "An element's sites are numbered in the order in which the structure lists them.", "The search follows a limited number of forms and hops, and can miss a lower path.", "Fixed settings of the search for hops, unless a run says otherwise: BFGS relaxes the defect's forms to 0.015 eV/Å or for 150 steps, whichever comes first. Each hop is first relaxed halfway along, in up to 5 of the roomiest ways past the atoms in between. Only hops that may bear on a barrier, and a few more, get a band, by one of those ways. Another way gets one only if its middle lies below that band's top, so a lower way can be missed. A band starts with 5 to 9 images between its ends, and has springs of 1 eV/Å² and the improved tangent. FIRE moves it to 0.3 eV/Å or for 25 steps, and then, with its top image climbing and looser limits for the others, to 0.04 eV/Å or for 80 steps. A band that passes a resting place is split there. A top image that hasn't settled is then moved on its own, by BFGS. A hop is given up if its ends relax to other places, if over 0.12 eV/Å is left on its top image, or if an atom jumps over 2.2 Å between images. In a larger cell BFGS relaxes each form and saddle to 0.01 eV/Å or for 110 steps, with a saddle kept from moving along its unstable mode, or along its band if none is found. It counts as lost there if its fastest atom's distance to one of its 4 nearest neighbours changes by over 0.3 Å. Any band still running 120 minutes into the search is stopped, and so is any relaxation at 180 minutes.", "Fixed settings of the denser bands in PET-MAD: up to 12 hops that still have no saddle, and may decide the easiest path or the barrier that was asked for, get such bands from two starts, and keep the lower. Those have 7 to 35 images between their ends, whatever number the run has set, and springs of 5 eV/Å². FIRE moves them whole for up to 250 steps, and only then do their top images climb, by BFGS. They are given up 220 minutes into the search, and in this potential the search's other two limits on time are 180 minutes longer than usual.", "Fixed settings of DFT's correction of a hop: it takes up to 10 quasi-Newton steps, which start from the potential's force constants and move no atom over 0.2 Å. They end once the next is predicted to change the energy by under 0.02 eV, or 0.06 after the last that is allowed, and that change is added. A saddle whose first forces reach 0.15 eV/Å (rms) is also tested by a step off it, if any step is left. HSE06 takes its own such steps after the semilocal functional's, from that one's geometry and force constants wherever it has settled the cell.", "The values leave out spin–orbit coupling.", "The remaining notes are on the crystal's structure and ground state.", "The gap in r²SCAN+rVV10 is typically 20 to 30% too narrow, by our tests.", "With spin–orbit coupling a gap in r²SCAN+rVV10 is usually too narrow, so it needn't be nearer the real one than the gap without."], "caution": "Some of these results are doubtful; see the notes after them.", "structure": {"cell": {"a": 10.487, "b": 15.97, "c": 7.647}, "sites": [["Zn", "8e", 0.0089, 0.1078, 0.1591], ["Zn", "8e", 0.2361, 0.0237, 0.3998], ["Te", "8e", 0.0286, 0.0945, 0.7104], ["Br", "8e", 0.0877, 0.2122, 0.3471], ["Br", "8e", 0.2078, 0.6287, 0.4423], ["O", "8e", 0.0575, 0.0108, 0.3065], ["O", "8e", 0.0893, 0.0778, 0.94], ["O", "8e", 0.1895, 0.0535, 0.6447]], "relaxed_in": "r²SCAN+rVV10", "starting_structure": "a measured one from the Crystallography Open Database"}, "values": {"barrier_eV": 0.63, "path_crosses_the_crystal": "along c", "hops_calculated_in_DFT": [{"between": "Zn1 and Zn2", "length_Å": 3.59, "saddle_above_the_lowest_form_eV": 0.63}], "neighbours_of_the_moving_ion": {"at_the_limiting_saddle": "3 O at 1.82 to 1.99 Å", "nearest_other_atom_there": "Br at 2.85 Å", "nearest_O_there_had_they_not_moved": "1.28 to 2.00 Å", "nearest_O_when_it_is_on_its_lattice_site": "4 at 1.99 to 2.15 Å"}, "size_correction_in_the_barrier_eV": -0.01, "by_the_learned_potential_alone": {"barrier_eV": 0.6, "energies_along_the_limiting_hop_without_size_correction_eV": [0.06, 0.22, 0.57, 0.52, 0.5, 0.53, 0.61, 0.3, 0.21, 0.16], "limiting_hop_bows_by_Å": 0.7}}, "ground_state": {"method": "r²SCAN+rVV10", "program": "dft", "energy_above_hull_meV_per_atom": 0, "magnetic_order": "none"}, "notes_on_the_results": {"notes": ["The supercell has 128 atoms and repeats every 13.0 Å, with the crystal's lattice held. The vacancy is made by removing Zn²⁺, against a uniform background charge, so no polaron goes with it. The lattice is r²SCAN+rVV10's, and HSE06's own could give another barrier. Nothing is added to HSE06 for the dispersion forces that the ground state's method has. The potential has no notion of charge, so its own energies may be those of another charge.", "As the potential relaxes it, without DFT, the vacancy is split, with one Zn between two empty sites, Zn1 and Zn2, that lie 3.30 Å apart (that Zn has 3 O at 1.91 to 1.99 Å and 1 Br at 2.35 Å). It is 0.15 eV higher at Zn1 and 0.19 eV higher at Zn2.", "The path also needs 2 other kinds of hop, with lower saddles, which this calculation left to the potential.", "In the potential, and before any correction for the cell's size, the limiting hop has a resting place on the way, 0.11 eV below the saddle.", "For comparison, r²SCAN+rVV10 by the DFT code puts the limiting saddle 0.61 eV above the same form of the vacancy, with the same correction for the cell's size, where HSE06 has 0.63.", "On the vacancy as r²SCAN+rVV10 had relaxed it, HSE06 found forces of 0.36 eV/Å (rms), and took 1 step, which moved atoms by up to 0.05 Å. On the saddle as r²SCAN+rVV10 had relaxed it, HSE06 found forces of 0.36 eV/Å (rms), and took 1 step, which moved atoms by up to 0.06 Å.", "Of 27 candidate hops, the potential has a finished band for 19. With no correction for the cell's size, it has the limiting hop's top at 0.61 eV. The lowest hops that this calculation left to the potential are one from the split form on Zn1/Zn2 to Zn2, of 1.30 Å, with its top at 0.18 eV; one from the split form on Zn1/Zn2 to Zn1, of 2.27 Å, at 0.28 eV; one from Zn1 to Zn1, of 4.22 Å, at 0.65 eV. Those with no finished band include one from the split form on Zn1/Zn2 to the split form on Zn1/Zn2, in which 3 atoms move, by 4.73, 2.27 and 1.30 Å, whose roughly relaxed middle lies at 0.86 eV.", "HSE06's barrier was sought only for the easiest path. In the semilocal functional, the easiest path takes 0.61 eV, and joining hops into one network in all three directions takes 2.12 eV, by a calculation that rests partly on structures which only the potential relaxed. The search tries no hop longer than 6.3 Å, and the 2.12 eV hop is nearly that long, so it may have missed a lower path.", "To the potential this lattice is squeezed, with a mean pressure of 0.9 GPa, which can shift its own values.", "In the supercell the potential has 0.61 eV for the saddle that limits its own easiest path, and on the same structures, with no atom moved, a second potential, PET-OMat, has 0.62 eV.", "The remaining notes are on the crystal's structure and ground state.", "The ground state's band edges weren't searched for again with spin–orbit coupling, so its gap with that may be too wide."]}, "run_times": {"this_property": ["HSE06 single point (64 atoms, 2 k-points): 36 s on 16 vCPUs (Intel Xeon).", "HSE06 single point, 5 runs (127 atoms, 1 k-point, charged cell): 2.7 to 4.2 min each on 32 vCPUs (Intel Xeon), summing to 17 min.", "r²SCAN+rVV10 single point (64 atoms, 2 k-points): 11 s on 4 vCPUs (AMD EPYC).", "r²SCAN+rVV10 single point, 4 runs (127 atoms, 1 k-point, charged cell): 18 to 39 s each on 16 vCPUs, summing to 98 s.", "The learned potential PET-MAD, relaxations and nudged elastic bands for a vacancy's hops, then single points of the smaller cell in PET-OMat (127 atoms, at least 19 paths, minima and saddles relaxed again with 255 atoms): 64 min on 16 vCPUs (AMD EPYC).", "The learned potential PET-MAD, finite-difference Hessian to precondition DFT's steps, 2 runs (127 atoms): 2.2 min each on 4 vCPUs (Intel Xeon).", "Together these used 27 vCPU-hours."]}}